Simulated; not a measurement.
{"series": "Wet etching by water, with 3 further water molecules: M(OH)₂–M′ in a ten-atom cage, as on a (100) face", "what_changes": "the elements", "about": "These values are gathered from the members' own records, and the series may have further members that aren't given here. A pair of members is compared in the methods that have both. The methods disagree on it if two put it in opposite orders, each by more than any stated margin, and it's otherwise too close to tell if one is within that margin. Signs are counted likewise. A percentage is null where the mean size is within the margin. Agreement between methods doesn't show that they're right.", "quantities": [{"quantity": "the free-energy barrier at 25 °C, in kJ/mol, as the largest rise from the separate reactants, their complex or an intermediate", "methods_and_checks": ["Each cluster is a free molecule, whose name gives the bond that breaks after a dash, or as atoms 1 and 2 of its SMILES, and one step's rate isn't a film's etch rate. The functionals' values are def2-TZVPD single points by PySCF 2.15.1, in SMD water unless another continuum is named, on B3LYP-D4's structures, which a learned potential proposed, and with B3LYP-D4's vibrations. Any CCSD(T) is Psi4 1.11's DLPNO, with MP2's correction to the basis limit and ωB97M-V's solvation. The separate reactants are the cluster alone, and the etchant with its waters, each at 1 mol/L but for water, which is pure. Every method's barrier is along the path whose top is the lowest found by ωB97M-V, though it may start from a minimum beside that path, and every method's highest free energy is on that same path, which needn't be the lowest by the other methods. These calculations missed their check against measurements. ωB97M-V's barriers are 13 kJ/mol (17%) off on average for molecules in water, and order 49 of 53 clearly different pairs rightly, but its differences are about as far off as the measured ones are large. Against films' etch rates it's 27 kJ/mol (30%) off for Si, Ge and their compounds, and 44 (54%) too low for metals' oxides. It orders only 24 of 35 clear pairs of films rightly, and wrongly makes nitride faster than silica in dilute HF, and Ge slower than Si in H₂O₂."], "members": [{"member": "Si(OH)₂–Si on an edge of a ten-atom cage cut from silicon and capped with H, as on a (100) face", "note": "Direct.", "ωB97M-V": 66.1, "PBE0-D3(BJ)": 64.2, "r²SCAN-D4": 58.5, "LC-ωPBE-D3(BJ)": 81.8, "ωB97M-V in C-PCM": 75.6}, {"member": "Si(OH)₂–Ge on an edge of a ten-atom cage cut from silicon and capped with H, as on a (100) face, with Si elsewhere", "note": "Associative.", "ωB97M-V": 48.7, "PBE0-D3(BJ)": 50.3, "r²SCAN-D4": 46.9, "LC-ωPBE-D3(BJ)": 68.0, "ωB97M-V in C-PCM": 60.1}, {"member": "Ge(OH)₂–Si on an edge of a ten-atom cage cut from silicon and capped with H, as on a (100) face, with Si elsewhere", "note": "Direct. Its record lists a doubt.", "ωB97M-V": 130.7, "PBE0-D3(BJ)": 127.8, "r²SCAN-D4": 121.6, "LC-ωPBE-D3(BJ)": 149.2, "ωB97M-V in C-PCM": 137.5}, {"member": "Ge(OH)₂–Ge on an edge of a ten-atom cage cut from germanium and capped with H, as on a (100) face", "note": "Direct. Its record lists a doubt.", "ωB97M-V": 129.7, "PBE0-D3(BJ)": 129.0, "r²SCAN-D4": 120.9, "LC-ωPBE-D3(BJ)": 153.7, "ωB97M-V in C-PCM": 130.4}], "agreement": {"margin": 4.0, "all methods": {"on_each_member's_sign": {"agree": 4, "disagree": 0}, "on_each_pair's_order": {"agree": 5, "disagree": 1}}, "PBE0-D3(BJ) against ωB97M-V": {"on_each_member's_sign": {"agree": 4, "disagree": 0}, "on_each_pair's_order": {"agree": 5, "disagree": 0, "too_close_to_tell": 1}, "mean_difference": -0.975, "mean_absolute_difference_as_percent_of_the_mean_size": 1.9, "mean_absolute_difference_in_changes_between_members_as_percent_of_their_mean_size": 4.7}, "r²SCAN-D4 against ωB97M-V": {"on_each_member's_sign": {"agree": 4, "disagree": 0}, "on_each_pair's_order": {"agree": 5, "disagree": 0, "too_close_to_tell": 1}, "mean_difference": -6.82, "mean_absolute_difference_as_percent_of_the_mean_size": 7.3, "mean_absolute_difference_in_changes_between_members_as_percent_of_their_mean_size": 7.5}, "LC-ωPBE-D3(BJ) against ωB97M-V": {"on_each_member's_sign": {"agree": 4, "disagree": 0}, "on_each_pair's_order": {"agree": 5, "disagree": 0, "too_close_to_tell": 1}, "mean_difference": 19.4, "mean_absolute_difference_as_percent_of_the_mean_size": 20.7, "mean_absolute_difference_in_changes_between_members_as_percent_of_their_mean_size": 8.3}, "ωB97M-V in C-PCM against ωB97M-V": {"on_each_member's_sign": {"agree": 4, "disagree": 0}, "on_each_pair's_order": {"agree": 5, "disagree": 0, "too_close_to_tell": 1}, "mean_difference": 7.1, "mean_absolute_difference_as_percent_of_the_mean_size": 7.6, "mean_absolute_difference_in_changes_between_members_as_percent_of_their_mean_size": 11.2}}}, {"quantity": "the path's highest free energy above the separate reactants at 25 °C, in kJ/mol", "methods_and_checks": ["Each cluster is a free molecule, whose name gives the bond that breaks after a dash, or as atoms 1 and 2 of its SMILES, and one step's rate isn't a film's etch rate. The functionals' values are def2-TZVPD single points by PySCF 2.15.1, in SMD water unless another continuum is named, on B3LYP-D4's structures, which a learned potential proposed, and with B3LYP-D4's vibrations. Any CCSD(T) is Psi4 1.11's DLPNO, with MP2's correction to the basis limit and ωB97M-V's solvation. The separate reactants are the cluster alone, and the etchant with its waters, each at 1 mol/L but for water, which is pure. Every method's barrier is along the path whose top is the lowest found by ωB97M-V, though it may start from a minimum beside that path, and every method's highest free energy is on that same path, which needn't be the lowest by the other methods. These calculations missed their check against measurements. ωB97M-V's barriers are 13 kJ/mol (17%) off on average for molecules in water, and order 49 of 53 clearly different pairs rightly, but its differences are about as far off as the measured ones are large. Against films' etch rates it's 27 kJ/mol (30%) off for Si, Ge and their compounds, and 44 (54%) too low for metals' oxides. It orders only 24 of 35 clear pairs of films rightly, and wrongly makes nitride faster than silica in dilute HF, and Ge slower than Si in H₂O₂."], "members": [{"member": "Si(OH)₂–Si on an edge of a ten-atom cage cut from silicon and capped with H, as on a (100) face", "ωB97M-V": 66.1, "PBE0-D3(BJ)": 64.2, "r²SCAN-D4": 58.5, "LC-ωPBE-D3(BJ)": 81.8, "ωB97M-V in C-PCM": 75.6}, {"member": "Si(OH)₂–Ge on an edge of a ten-atom cage cut from silicon and capped with H, as on a (100) face, with Si elsewhere", "ωB97M-V": 48.7, "PBE0-D3(BJ)": 50.3, "r²SCAN-D4": 46.9, "LC-ωPBE-D3(BJ)": 68.0, "ωB97M-V in C-PCM": 60.1}, {"member": "Ge(OH)₂–Si on an edge of a ten-atom cage cut from silicon and capped with H, as on a (100) face, with Si elsewhere", "ωB97M-V": 130.7, "PBE0-D3(BJ)": 127.8, "r²SCAN-D4": 121.6, "LC-ωPBE-D3(BJ)": 149.2, "ωB97M-V in C-PCM": 137.5}, {"member": "Ge(OH)₂–Ge on an edge of a ten-atom cage cut from germanium and capped with H, as on a (100) face", "ωB97M-V": 129.7, "PBE0-D3(BJ)": 129.0, "r²SCAN-D4": 120.9, "LC-ωPBE-D3(BJ)": 153.7, "ωB97M-V in C-PCM": 130.4}], "agreement": {"margin": 4.0, "all methods": {"on_each_member's_sign": {"agree": 4, "disagree": 0}, "on_each_pair's_order": {"agree": 5, "disagree": 1}}, "PBE0-D3(BJ) against ωB97M-V": {"on_each_member's_sign": {"agree": 4, "disagree": 0}, "on_each_pair's_order": {"agree": 5, "disagree": 0, "too_close_to_tell": 1}, "mean_difference": -0.975, "mean_absolute_difference_as_percent_of_the_mean_size": 1.9, "mean_absolute_difference_in_changes_between_members_as_percent_of_their_mean_size": 4.7}, "r²SCAN-D4 against ωB97M-V": {"on_each_member's_sign": {"agree": 4, "disagree": 0}, "on_each_pair's_order": {"agree": 5, "disagree": 0, "too_close_to_tell": 1}, "mean_difference": -6.82, "mean_absolute_difference_as_percent_of_the_mean_size": 7.3, "mean_absolute_difference_in_changes_between_members_as_percent_of_their_mean_size": 7.5}, "LC-ωPBE-D3(BJ) against ωB97M-V": {"on_each_member's_sign": {"agree": 4, "disagree": 0}, "on_each_pair's_order": {"agree": 5, "disagree": 0, "too_close_to_tell": 1}, "mean_difference": 19.4, "mean_absolute_difference_as_percent_of_the_mean_size": 20.7, "mean_absolute_difference_in_changes_between_members_as_percent_of_their_mean_size": 8.3}, "ωB97M-V in C-PCM against ωB97M-V": {"on_each_member's_sign": {"agree": 4, "disagree": 0}, "on_each_pair's_order": {"agree": 5, "disagree": 0, "too_close_to_tell": 1}, "mean_difference": 7.1, "mean_absolute_difference_as_percent_of_the_mean_size": 7.6, "mean_absolute_difference_in_changes_between_members_as_percent_of_their_mean_size": 11.2}}}, {"quantity": "the free energy of the whole reaction with the neutral reagent, between separate molecules with no explicit water at 25 °C, in kJ/mol", "methods_and_checks": ["Each cluster is a free molecule, whose name gives the bond that breaks after a dash, or as atoms 1 and 2 of its SMILES, and one step's rate isn't a film's etch rate. The functionals' values are def2-TZVPD single points by PySCF 2.15.1, in SMD water unless another continuum is named, on B3LYP-D4's structures, which a learned potential proposed, and with B3LYP-D4's vibrations. Any CCSD(T) is Psi4 1.11's DLPNO, with MP2's correction to the basis limit and ωB97M-V's solvation. The separate reactants are the cluster alone, and the etchant with its waters, each at 1 mol/L but for water, which is pure.", "Against eight measured equilibria, ωB97M-V's net reactions are 28 kJ/mol (109%) too favourable for the four in which HF replaces a borate's OH, and 6 (47%) off on average for the rest."], "members": [{"member": "Si(OH)₂–Si on an edge of a ten-atom cage cut from silicon and capped with H, as on a (100) face", "ωB97M-V": -79.0, "PBE0-D3(BJ)": -58.4, "r²SCAN-D4": -73.4, "LC-ωPBE-D3(BJ)": -63.9, "ωB97M-V in C-PCM": -79.3}, {"member": "Si(OH)₂–Ge on an edge of a ten-atom cage cut from silicon and capped with H, as on a (100) face, with Si elsewhere", "ωB97M-V": -60.1, "PBE0-D3(BJ)": -42.5, "r²SCAN-D4": -57.5, "LC-ωPBE-D3(BJ)": -48.2, "ωB97M-V in C-PCM": -62.3}, {"member": "Ge(OH)₂–Si on an edge of a ten-atom cage cut from silicon and capped with H, as on a (100) face, with Si elsewhere", "ωB97M-V": 0.7, "PBE0-D3(BJ)": 17.7, "r²SCAN-D4": 5.4, "LC-ωPBE-D3(BJ)": 10.4, "ωB97M-V in C-PCM": 2.7}, {"member": "Ge(OH)₂–Ge on an edge of a ten-atom cage cut from germanium and capped with H, as on a (100) face", "ωB97M-V": 18.5, "PBE0-D3(BJ)": 28.2, "r²SCAN-D4": 16.5, "LC-ωPBE-D3(BJ)": 24.4, "ωB97M-V in C-PCM": 23.8}], "agreement": {"margin": 4.0, "all methods": {"on_each_member's_sign": {"agree": 3, "disagree": 0, "too_close_to_tell": 1}, "on_each_pair's_order": {"agree": 6, "disagree": 0}}, "PBE0-D3(BJ) against ωB97M-V": {"on_each_member's_sign": {"agree": 3, "disagree": 0, "too_close_to_tell": 1}, "on_each_pair's_order": {"agree": 6, "disagree": 0}, "mean_difference": 16.2, "mean_absolute_difference_as_percent_of_the_mean_size": 41.0, "mean_absolute_difference_in_changes_between_members_as_percent_of_their_mean_size": 9.4}, "r²SCAN-D4 against ωB97M-V": {"on_each_member's_sign": {"agree": 3, "disagree": 0, "too_close_to_tell": 1}, "on_each_pair's_order": {"agree": 6, "disagree": 0}, "mean_difference": 2.72, "mean_absolute_difference_as_percent_of_the_mean_size": 9.4, "mean_absolute_difference_in_changes_between_members_as_percent_of_their_mean_size": 7.0}, "LC-ωPBE-D3(BJ) against ωB97M-V": {"on_each_member's_sign": {"agree": 3, "disagree": 0, "too_close_to_tell": 1}, "on_each_pair's_order": {"agree": 6, "disagree": 0}, "mean_difference": 10.7, "mean_absolute_difference_as_percent_of_the_mean_size": 26.9, "mean_absolute_difference_in_changes_between_members_as_percent_of_their_mean_size": 8.4}, "ωB97M-V in C-PCM against ωB97M-V": {"on_each_member's_sign": {"agree": 3, "disagree": 0, "too_close_to_tell": 1}, "on_each_pair's_order": {"agree": 6, "disagree": 0}, "mean_difference": 1.2, "mean_absolute_difference_as_percent_of_the_mean_size": 6.2, "mean_absolute_difference_in_changes_between_members_as_percent_of_their_mean_size": 7.0}}}]}